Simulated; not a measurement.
{"formula": "Sr2Ni3CuSi2", "space_group": "P3m1", "property": "surface energy and work function", "of": {"face": "(1 0 -1 0)", "terminations": ["half a plane of SrNiCu, with 2 Si at 1.17 Å beneath it as cut", "half a plane of SrNiCu, with SrNi2 at 1.16 Å beneath it as cut"]}, "method": {"name": "r²SCAN on a slab", "program": "dft", "known_error": "In our r²SCAN tests, work functions were 0.2 eV too low on average and up to 0.7 (37 faces of 16 crystals), and five elements' mean surface energies within 21% of measurement; compounds' are untested."}, "notes": ["The slab has no spin, so any moment that Ni would take up at the face is left out.", "The surface stress is rough: in our test on one face of a metal, it went from 0.8 to 1.9 N/m with the mesh and the thickness.", "The cut leaves half of one plane on each side, and a face that ends in a whole plane can have very different values.", "The slab's two sides differ, so its energy and stress are their means, and any pair of numbers is in the order of the terminations.", "The slab is bare and stoichiometric. A learned potential (PET-OMat) chose its cut and starting positions, from which r²SCAN relaxed it, with its middle held. A reconstruction may have been missed, and no other thickness was tried."], "values": {"mean_surface_energy_J_per_m2": 1.46, "work_function_eV": [3.1, 3.09], "mean_tensile_surface_stress_averaged_over_directions_N_per_m": 1.0, "outer_atoms_move_out_from_slab_middle_A": [{"Cu": -0.1, "Sr": -0.05, "Ni": -0.22}, {"Sr": 0.01, "Ni": -0.25, "Cu": -0.08}]}, "structure": {"cell": {"a": 4.034, "c": 10.536}, "sites": [["Sr", "1a", 0, 0, 0], ["Sr", "1b", "1/3", "2/3", 0.4933], ["Ni", "1a", 0, 0, 0.2774], ["Ni", "1a", 0, 0, 0.716], ["Ni", "1b", "1/3", "2/3", 0.211], ["Cu", "1b", "1/3", "2/3", 0.782], ["Si", "1c", "2/3", "1/3", 0.2446], ["Si", "1c", "2/3", "1/3", 0.7347]], "relaxed_in": "r²SCAN", "starting_structure": "a calculated one from the Open Quantum Materials Database", "slab": {"atoms": 48, "thickness_A": 10.5, "surface_cell": {"a": 8.07, "b": 10.54, "gamma": 90.0}}}, "ground_state": {"method": "r²SCAN", "program": "dft", "energy_above_hull_meV_per_atom": 8, "magnetic_order": "none"}, "notes_on_the_results": {"notes": ["The cut breaks 10.6 Sr–Ni (3.22 to 3.31 Å), 9.4 Sr–Si (3.45 to 3.51 Å), 8.2 Ni–Si (2.34 to 2.36 Å), 5.9 Sr–Cu (3.04 to 3.27 Å), 3.5 Cu–Si (2.38 Å), 3.5 Ni–Cu (2.43 Å) and 3.5 Ni–Ni (2.43 Å) bonds per nm², besides 2.4 Sr–Si (3.64 Å) contacts, for the two new faces together.", "Another cut of this face gives 1.54 J/m², as the mean of its two sides.", "Another cut of this face gives 1.5 J/m², as the mean of its two sides."]}, "run_times": {"this_property": ["The learned potential PET-OMat, first guess at the structure, which DFT may not use (8 atoms): 9 s on 4 vCPUs (AMD EPYC).", "The learned potential PET-OMat, screening and relaxations of candidate slabs, 3 runs (at most 112 atoms): from 51 s (1 face) to 3.9 min (14 faces) on 16 vCPUs, summing to 5.7 min.", "r²SCAN relaxation in a fixed cell (8 atoms, 81 k-points, cell with vacuum, 4 steps): 26 s on 4 vCPUs (Intel Xeon).", "r²SCAN relaxation in a fixed cell, 6 runs (cell with vacuum): from 27 s (16 atoms, 54 k-points, 4 steps) to 3.4 min (64 atoms, 20 k-points, 5 steps) on 16 vCPUs (AMD EPYC), summing to 10 min.", "r²SCAN single point (8 atoms, 196 k-points, cell with vacuum): 28 s on 4 vCPUs (Intel Xeon).", "r²SCAN single point, 13 runs: from 11 s (8 atoms, 1,372 k-points) to 5.8 min (64 atoms, 35 k-points, cell with vacuum) on 16 vCPUs (AMD EPYC), summing to 21 min.", "Together these used 9.8 vCPU-hours.", "These runs were for 7 cuts of its faces together."]}}